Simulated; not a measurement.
{"formula": "Ca2AgGa3", "space_group": "Cm", "property": "electric field gradients and quadrupole couplings", "method": {"name": "r²SCAN", "program": "our DFT code", "known_error": "In our tests on 74 crystals, 83 quadrupole couplings of various elements lay typically 10% from the measured ones, and within 25% four times in five, though small ones can be far off."}, "notes": ["The gradients are for atoms at rest. Vzz is the tensor's principal value of largest size. A coupling is the size of eQVzz/h, for the isotope's tabulated quadrupole moment Q (Stone, IAEA, INDC(NDS)-0833, 2021). A site's number counts its element's sites in the structure's order."], "caution": "Some of these results are doubtful; see the notes after them.", "values": {"sites": {"Ca1": {"Vzz_1e21_V_per_m2": 1.26, "asymmetry": 0.04, "isotope": "43Ca", "quadrupole_coupling_size_MHz": 1.24, "highest_NQR_line_MHz": 0.266}, "Ca2": {"Vzz_1e21_V_per_m2": 0.6, "asymmetry": 0.54, "isotope": "43Ca", "quadrupole_coupling_size_MHz": 0.587, "highest_NQR_line_MHz": 0.122}, "Ag": {"Vzz_1e21_V_per_m2": 7.05, "asymmetry": 0.39}, "Ga1": {"Vzz_1e21_V_per_m2": 4.8, "asymmetry": 0.03, "Vzz_axis": "at 83° to its shortest bond (to Ga)", "isotope": "69Ga", "quadrupole_coupling_size_MHz": 19.8, "highest_NQR_line_MHz": 9.92}, "Ga2": {"Vzz_1e21_V_per_m2": 4.98, "asymmetry": 0.08, "Vzz_axis": "at 80° to its shortest bond (to Ag)", "isotope": "69Ga", "quadrupole_coupling_size_MHz": 20.6, "highest_NQR_line_MHz": 10.3}, "Ga3": {"Vzz_1e21_V_per_m2": 3.16, "asymmetry": 0.78, "Vzz_axis": "along c (towards a neighbouring Ga)", "isotope": "69Ga", "quadrupole_coupling_size_MHz": 13.1, "highest_NQR_line_MHz": 7.17}}}, "structure": {"cell": {"a": 10.704, "b": 4.453, "c": 7.309, "beta": 132.42}, "sites": [["Ca", "2a", 0, 0, 0], ["Ca", "2a", 0.0876, 0, 0.5919], ["Ag", "2a", 0.381, 0, 0.5842], ["Ga", "2a", 0.3844, 0, 0.1866], ["Ga", "2a", 0.7048, 0, 0.4001], ["Ga", "2a", 0.7108, 0, 0.0249]], "relaxed_in": "r²SCAN", "starting_structure": "a calculated one from the Alexandria database"}, "ground_state": {"method": "r²SCAN", "program": "our DFT code", "energy_above_hull_meV_per_atom": 10, "magnetic_order": "none"}, "repeats": [{"of": "a calculation of field gradients", "report": ["Electric field gradients at Ga, by VASP in r²SCAN, for the crystal at rest. Vzz is the tensor's principal value of largest size, in 10²¹ V/m², and η its asymmetry. C_Q is the size of eQVzz/h, for ⁶⁹Ga, which has spin 3/2 and Q = +171 mb. Every atom is held where it was in our DFT code's calculation of the field gradients.", "Ga1: Vzz = +4.56 at 83° to its shortest bond (to Ga) and η = 0.02, so ⁶⁹Ga has C_Q = 18.9 MHz and its NQR line at 9.43 MHz.", "Ga2: Vzz = +4.80 at 80° to its shortest bond (to Ag) and η = 0.05, so ⁶⁹Ga has C_Q = 19.8 MHz and its NQR line at 9.92 MHz.", "Ga3: Vzz = +3.06 along c (towards a neighbouring Ga) and η = 0.74, so ⁶⁹Ga has C_Q = 12.6 MHz and its NQR line at 6.88 MHz.", "Of these sites Ga2 counts, since its gradient is the largest.", "Vzz at other sites: Ca1 +1.23, Ca2 +0.58, Ag +7.16.", "In our tests in r²SCAN, gradients of over 10²¹ V/m² differed between the two codes by 2.5% in the median, and by 14% or more at one site in ten.", "The number of sites follows from the structure, which the repeat holds, so it isn't checked."]}], "notes_on_the_results": {"notes": ["By Löwdin's projections, Ga1's p orbital along the axis of Vzz holds 0.80 electrons, and the two across it 0.80 each on average; Ga2's p orbital along the axis of Vzz holds 0.71 electrons, and the two across it 0.91 each on average; Ga3's p orbital along the axis of Vzz holds 0.77 electrons, and the two across it 0.84 each on average. These counts move charge from anions to cations, so they compare only between sites with like neighbours, and to about 0.03 electron. In our tests an imbalance of under 0.2 electron followed the gradient poorly.", "At Ca1, Ca2 and Ag, a coarser mesh of k-points may change the gradient by up to a quarter, or by 0.04 × 10²¹ V/m² where it is small."]}, "run_times": {"this_property": ["Our DFT code, r²SCAN single point with electric field gradients, 2 runs (6 atoms): 24 s (1,440 k-points) and 40 s (3,240 k-points) on 16 vCPUs (AMD EPYC).", "Our DFT code, r²SCAN single point (6 atoms, 756 k-points): 61 s on 4 vCPUs (AMD EPYC).", "Together these used 21 vCPU-minutes."]}}